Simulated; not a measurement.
{"formula": "KMn5S8", "space_group": "P-1", "property": "effective masses", "method": {"name": "r²SCAN without spin–orbit coupling or phonons, as the bare bands' conductivity masses, averaged over each edge's carriers at 300 K", "program": "The DFT code and BoltzTraP2 26.3.1", "known_error": "We have no test on magnets, whose masses depend strongly on the functional."}, "notes": ["A carrier's mass is the harmonic mean over directions.", "The distance to the next band is the least at one k-point, among the states within 0.1 eV of the edge.", "The moments are held in their order, which a real crystal may have lost at 300 K. Another order, even of nearly the same energy, can halve or double a heavy mass.", "The remaining notes are on the crystal's structure and ground state.", "r²SCAN can choose the wrong magnetic order, or give one to a crystal that really has none."], "caution": "Some of these results are doubtful; see the notes after them.", "values": {"electron_mass_mₑ": 1.2, "electron_masses_by_direction_mₑ": {"at 21° from [110]": 0.84, "at 31° from the normal to the bc plane": 1.5, "at 14° from c": 1.8}, "electron_density_of_states_mass_mₑ": 1.8, "effective_density_of_conduction_states_at_300_K_per_cm3": 5.9e+19, "distance_to_the_next_conduction_band_of_its_spin_eV": 0.12, "hole_mass_mₑ": 2.0, "hole_masses_by_direction_mₑ": {"at 23° from the normal to the bc plane": 1.1, "at 4° from [10−1]": 2.2, "at 11° from b": 4.8}, "hole_density_of_states_mass_mₑ": 3.4, "effective_density_of_valence_states_at_300_K_per_cm3": 1.5e+20, "distance_to_the_next_valence_band_of_its_spin_eV": 0.05}, "structure": {"cell": {"a": 3.706, "b": 8.628, "c": 8.936, "alpha": 105.09, "beta": 95.88, "gamma": 90.96}, "sites": [["K", "1a", 0, 0, 0], ["Mn", "1e", 0.5, 0.5, 0], ["Mn", "2i", 0.0692, 0.4594, 0.3036], ["Mn", "2i", 0.2308, 0.8365, 0.418], ["S", "2i", 0.0956, 0.6528, 0.1617], ["S", "2i", 0.1989, 0.3393, 0.5108], ["S", "2i", 0.3335, 0.0161, 0.6616], ["S", "2i", 0.4908, 0.681, 0.8435]], "relaxed_in": "r²SCAN", "starting_structure": "a calculated one from the Alexandria database"}, "ground_state": {"method": "r²SCAN", "program": "dft", "energy_above_hull_meV_per_atom": 15, "magnetic_order": "antiferromagnetic"}, "notes_on_the_results": {"notes": ["The gap of these bands, 0.35 eV, is well under HSE06's, 0.97, but HSE06 can overstate the gaps of such compounds, so either may be the nearer.", "The real crystal may be a metal, without these band edges.", "The magnetic cell is twice as large as the crystal's primitive cell. That folds the bands, so the next band can be the same one, brought from another wavevector.", "The remaining notes are on the crystal's structure and ground state.", "The crystal's relaxation began in space group C2/m with 14 atoms in the primitive cell, and didn't keep that symmetry.", "Against the structure on which the magnetic orders were first compared, the lowest one's relaxation strains the crystal by up to 6.7% and shifts atoms by up to 0.31 Å.", "Without a U, the gap in r²SCAN of a compound with moments on an open d shell can be several times too narrow."]}, "run_times": {"this_property": ["r²SCAN single point with band energies, 7 runs (28 atoms, 240 k-points, spin-polarised): from 33 s (bands at 2 k-points) to 1.9 min (bands at 320 k-points) on 16 vCPUs, summing to 10 min.", "BoltzTraP2, band interpolation and Boltzmann transport (28 atoms, 18 bands, 613 irreducible k-points): 27 s on 4 vCPUs (AMD EPYC).", "Together these used 2.8 vCPU-hours."]}}